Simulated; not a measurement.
{"formula": "La3Ni7Zn2", "space_group": "R-3m", "property": "electric field gradients and quadrupole couplings", "method": {"name": "r²SCAN", "program": "our DFT code", "known_error": "In our tests on 74 crystals, 83 quadrupole couplings of various elements lay typically 10% from the measured ones, and within 25% four times in five, though small ones can be far off."}, "notes": ["The gradients are for atoms at rest. Vzz is the tensor's principal value of largest size. A coupling is the size of eQVzz/h, for the isotope's tabulated quadrupole moment Q (Stone, IAEA, INDC(NDS)-0833, 2021). A site's number counts its element's sites in the structure's order."], "caution": "Some of these results are doubtful; see the notes after them.", "values": {"sites": {"La1": {"Vzz_1e21_V_per_m2": 17.4, "asymmetry": 0.0, "Vzz_axis": "along c", "isotope": "139La", "quadrupole_coupling_size_MHz": 86.7, "highest_NQR_line_MHz": 18.6}, "La2": {"Vzz_1e21_V_per_m2": -1.03, "asymmetry": 0.0, "Vzz_axis": "along c", "isotope": "139La", "quadrupole_coupling_size_MHz": 5.13, "highest_NQR_line_MHz": 1.1}, "Ni1": {"Vzz_1e21_V_per_m2": -4.08, "asymmetry": 0.0, "isotope": "61Ni", "quadrupole_coupling_size_MHz": 16.0, "highest_NQR_line_MHz": 7.99}, "Ni2": {"Vzz_1e21_V_per_m2": 3.4, "asymmetry": 0.89, "isotope": "61Ni", "quadrupole_coupling_size_MHz": 13.3, "highest_NQR_line_MHz": 7.49}, "Zn": {"Vzz_1e21_V_per_m2": -6.1, "asymmetry": 0.0, "isotope": "67Zn", "quadrupole_coupling_size_MHz": 18.0, "highest_NQR_line_MHz": 5.4}}}, "structure": {"cell": {"a": 5.186, "c": 24.349}, "sites": [["La", "3a", 0, 0, 0], ["La", "6c", 0, 0, 0.1401], ["Ni", "3b", 0, 0, 0.5], ["Ni", "18h", 0.1626, 0.8374, 0.4146], ["Zn", "6c", 0, 0, 0.3313]], "relaxed_in": "r²SCAN", "starting_structure": "a calculated one from the Alexandria database"}, "ground_state": {"method": "r²SCAN", "program": "our DFT code", "energy_above_hull_meV_per_atom": 22, "magnetic_order": "none"}, "notes_on_the_results": {"notes": ["The gradient at Ni1 and Ni2 is less sure than the known error says. In our repeats of gradients over 0.3 × 10²¹ V/m² that passed our other checks, our DFT code's and VASP's sizes differed by over a quarter at 17 of 48 sites of Ni and 12 of 44 of Ir, against 4% of all others.", "At Ni1, Ni2 and Zn, a coarser mesh of k-points may change the gradient by up to a quarter, or by 0.04 × 10²¹ V/m² where it is small.", "Where the asymmetry is near 1, Vzz's sign and axis say little."]}, "run_times": {"this_property": ["Our DFT code, r²SCAN single point with electric field gradients (12 atoms, 1,323 k-points): 19 s on 16 vCPUs (AMD EPYC).", "Our DFT code, r²SCAN single point with electric field gradients (12 atoms, 500 k-points): 26 s on 4 vCPUs (AMD EPYC).", "Together these used 6.8 vCPU-minutes."]}}